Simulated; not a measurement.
{"formula": "KHSi2O5", "space_group": "Pnma", "property": "band gap under pressure", "method": {"name": "r²SCAN, from cells of slightly less and more volume with the shape and atoms relaxed, at 0 K", "program": "dft", "known_error": "In our tests of r²SCAN on nine mostly stiff crystals without moments, the gap's dE/d ln V was on average 1.0 eV from the measured one and its dE/dP 7 meV per GPa, though a soft crystal's error per GPa can be many times that."}, "notes": ["The remaining notes are on the crystal's structure and ground state.", "The gap in r²SCAN is typically 20 to 30% too narrow, by our tests."], "values": {"gap_slope_with_pressure_meV_per_GPa": 107, "gap_slope_with_log_volume_eV": -4.0, "least_direct_gap_slope_with_log_volume_eV": -4.44, "hydrostatic_bulk_modulus_GPa": 37.5}, "structure": {"cell": {"a": 12.471, "b": 8.16, "c": 4.738}, "sites": [["K", "4c", 0.0395, 0.25, 0.465], ["H", "4a", 0, 0, 0], ["Si", "8d", 0.1867, 0.5621, 0.9779], ["O", "4c", 0.3146, 0.25, 0.5967], ["O", "8d", 0.0753, 0.5077, 0.8419], ["O", "8d", 0.2152, 0.0522, 0.2505]], "relaxed_in": "r²SCAN", "starting_structure": "a calculated one from the Materials Project"}, "ground_state": {"method": "r²SCAN", "program": "dft", "energy_above_hull_meV_per_atom": 0, "band_gap_eV": 5.82, "magnetic_order": "none"}, "notes_on_the_results": {"notes": ["With 2% less and more volume (steps of 0.02 in ln V), and the shape and atoms relaxed, the pressure changes by +0.79 and −0.71 GPa, which is a bulk modulus of 37.5 GPa. Each 1% of volume changes a by 0.15%, b by 0.40% and c by 0.45%.", "The r²SCAN gap changes by +78 meV when squeezed and by −82 meV when stretched, so dE/d ln V is −4.00 eV and dE/dP is 106.7 meV per GPa.", "The least direct gap changes by +90 meV when squeezed and by −88 meV when stretched, so its dE/d ln V is −4.44 eV and its dE/dP is 118.3 meV per GPa."]}, "run_times": {"this_property": ["r²SCAN relaxation in a fixed cell, 8 runs (36 atoms, 96 k-points): from 19 s (2 steps) to 36 s (7 steps) on 16 vCPUs (AMD EPYC), summing to 3.4 min.", "r²SCAN single point with band energies, 3 runs (36 atoms, 24 k-points, bands at 29 k-points): 10 to 14 s each on 16 vCPUs (AMD EPYC), summing to 35 s.", "Together these used 64 vCPU-minutes."]}}